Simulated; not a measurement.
{"formula": "Nb2MoCr", "space_group": "Imma", "property": "electric field gradients and quadrupole couplings", "method": {"name": "r²SCAN", "program": "dft", "known_error": "In our tests on 74 crystals, none a known magnet or with a U, 83 quadrupole couplings lay typically 10% from the measured ones, but small ones can be far off, and in four salts with nearly degenerate d orbitals Fe's Mössbauer splittings were mostly 1.6 to 3 times too large."}, "notes": ["The gradients are for atoms at rest. Vzz is the tensor's principal value of largest size. A coupling is the size of eQVzz/h, for the isotope's tabulated quadrupole moment Q (Stone, IAEA, INDC(NDS)-0833, 2021). A site's number counts its element's sites in the structure's order.", "The gradients are those of the magnetic state, whose order, uneven filling of the orbitals or slight distortion can give a site a gradient or an asymmetry that the structure's symmetry forbids. Where it makes a site's atoms differ, the largest is given. An NQR line leaves out the hyperfine field of that order, which would split it.", "The remaining notes are on the crystal's structure and ground state.", "r²SCAN puts the magnetic metals Cr, Fe and Co too low in energy beside many of their compounds, so one that has been made can seem unstable, most of all where that element is among its competing phases.", "r²SCAN can give a metal moments that are too large, or that the real one lacks, and can choose the wrong order."], "caution": "Some of these results are doubtful; see the notes after them.", "values": {"sites": {"Nb1": {"Vzz_1e21_V_per_m2": 1.05, "asymmetry": 0.4, "Vzz_axis": "along c", "isotope": "93Nb", "quadrupole_coupling_size_MHz": 8.14, "highest_NQR_line_MHz": 1.34}, "Nb2": {"Vzz_1e21_V_per_m2": -1.07, "asymmetry": 0.37, "Vzz_axis": "along b", "isotope": "93Nb", "quadrupole_coupling_size_MHz": 8.27, "highest_NQR_line_MHz": 1.36}, "Mo": {"Vzz_1e21_V_per_m2": 2.84, "asymmetry": 0.43, "isotope": "95Mo", "quadrupole_coupling_size_MHz": 1.51, "highest_NQR_line_MHz": 0.439}, "Cr": {"Vzz_1e21_V_per_m2": -0.36, "asymmetry": 0.12, "isotope": "53Cr", "quadrupole_coupling_size_MHz": 1.3, "highest_NQR_line_MHz": 0.651}}}, "structure": {"cell": {"a": 3.162, "b": 4.475, "c": 17.882}, "sites": [["Nb", "4e", 0, 0.25, 0.0586], ["Nb", "4e", 0, 0.25, 0.8186], ["Mo", "4e", 0, 0.25, 0.3119], ["Cr", "4e", 0, 0.25, 0.5599]], "relaxed_in": "r²SCAN", "starting_structure": "a calculated one from the Alexandria database"}, "ground_state": {"method": "r²SCAN", "program": "dft", "energy_above_hull_meV_per_atom": 111, "magnetic_order": "ferromagnetic"}, "notes_on_the_results": {"notes": ["By Löwdin's projections, Nb1's d orbitals hold 4.28 electrons, and dxy + dx²−y² − (dxz + dyz)/2 − dz² is −0.02, with z along the axis of Vzz; Nb2's d orbitals hold 4.31 electrons, and dxy + dx²−y² − (dxz + dyz)/2 − dz² is −0.02, with z along the axis of Vzz. These counts move charge from anions to cations, so they compare only between sites with like neighbours, and to about 0.03 electron. A positive imbalance makes Vzz more positive, but uneven p orbitals, which aren't counted, often outweigh it.", "At Mo and Cr, a coarser mesh of k-points may change the gradient by up to a quarter, or by 0.04 × 10²¹ V/m² where it is small."]}, "run_times": {"this_property": ["r²SCAN single point with electric field gradients, 2 runs (8 atoms, spin-polarised): 85 s (1,620 k-points) and 2.2 min (3,240 k-points) on 16 vCPUs (Intel Xeon).", "r²SCAN single point (8 atoms, 768 k-points, spin-polarised): 37 s on 16 vCPUs (Intel Xeon).", "Together these used 69 vCPU-minutes."]}}